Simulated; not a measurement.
{"series": "Ions by the loss of Cp from MCp(C2H4), in the gas", "what_changes": "the central atom, M", "about": "These values are gathered from the members' own records, and the series may have further members that aren't given here. A pair of members is compared in the methods that have both. The methods disagree on it if two put it in opposite orders, each by more than any stated margin, and it's otherwise too close to tell if one is within that margin. Signs are counted likewise. A percentage is null where the mean size is within the margin. Agreement between methods doesn't show that they're right.", "quantities": [{"quantity": "the threshold at 0 K of dissociative attachment, with the electron on what is lost, in eV", "methods_and_checks": ["A threshold is the least energy that an electron has to bring for the parts at rest, with no barrier or resonance calculated, and a negative one means that the step gives out energy. Single points in PySCF, in a triple-zeta basis with diffuse functions (quadruple zeta for CCSD(T)), on ωB97X-D3(BJ) structures, with a shared spin–orbit shift and, unless the value is vertical, zero-point energy. A member may never have been made. Each ion has the lowest form that any start reached. Other isomers weren't searched for, and may lie lower. Thresholds of attachment aren't checked against measurements."], "members": [{"member": "e⁻ + CoCp(C2H4) → Co(C2H4) + Cp⁻", "note": "The methods disagree on the spin of Co(C2H4): the quartet is lower in PBE0-D3(BJ) and B2GP-PLYP-D3(BJ), by up to 0.09 eV. The relaxed Co(C2H4) is taken as the doublet in every method. In the reference determinant of CCSD(T), CoCp(C2H4) is a mixture of spins (⟨S²⟩ is 2.24, against 2.00 for a pure triplet), which makes CCSD(T) and B2GP-PLYP-D3(BJ) less sure. Its own record has more doubts.", "ωB97M-V": 2.18, "PBE0-D3(BJ)": 2.21, "r²SCAN-D4": 2.29, "B2GP-PLYP-D3(BJ)": 2.37, "CCSD(T)": 2.5}, {"member": "e⁻ + RhCp(C2H4) → Rh(C2H4) + Cp⁻", "note": "ωB97M-V is 0.38 eV from CCSD(T) for this value, so the main value is unsure.", "ωB97M-V": 1.34, "PBE0-D3(BJ)": 1.4, "r²SCAN-D4": 1.58, "B2GP-PLYP-D3(BJ)": 1.66, "CCSD(T)": 1.72}, {"member": "e⁻ + IrCp(C2H4) → Ir(C2H4) + Cp⁻", "ωB97M-V": 2.06, "PBE0-D3(BJ)": 2.15, "r²SCAN-D4": 2.13, "B2GP-PLYP-D3(BJ)": 2.21, "CCSD(T)": 2.15}, {"member": "e⁻ + CuCp(C2H4) → Cu(C2H4) + Cp⁻", "note": "ωB97M-V is 0.48 eV from CCSD(T) for this value, so the main value is unsure.", "ωB97M-V": 2.0, "PBE0-D3(BJ)": 2.0, "r²SCAN-D4": 2.31, "B2GP-PLYP-D3(BJ)": 2.19, "CCSD(T)": 2.47}], "agreement": {"margin": 0.05, "all methods": {"on_each_member's_sign": {"agree": 4, "disagree": 0}, "on_each_pair's_order": {"agree": 4, "disagree": 1, "too_close_to_tell": 1}}, "PBE0-D3(BJ) against ωB97M-V": {"on_each_member's_sign": {"agree": 4, "disagree": 0}, "on_each_pair's_order": {"agree": 6, "disagree": 0}, "mean_difference": 0.045, "mean_absolute_difference_as_percent_of_the_mean_size": 2.4, "mean_absolute_difference_in_changes_between_members_as_percent_of_their_mean_size": 11.6}, "r²SCAN-D4 against ωB97M-V": {"on_each_member's_sign": {"agree": 4, "disagree": 0}, "on_each_pair's_order": {"agree": 4, "disagree": 1, "too_close_to_tell": 1}, "mean_difference": 0.182, "mean_absolute_difference_as_percent_of_the_mean_size": 9.6, "mean_absolute_difference_in_changes_between_members_as_percent_of_their_mean_size": 32.9}, "B2GP-PLYP-D3(BJ) against ωB97M-V": {"on_each_member's_sign": {"agree": 4, "disagree": 0}, "on_each_pair's_order": {"agree": 5, "disagree": 0, "too_close_to_tell": 1}, "mean_difference": 0.212, "mean_absolute_difference_as_percent_of_the_mean_size": 11.2, "mean_absolute_difference_in_changes_between_members_as_percent_of_their_mean_size": 19.8}, "CCSD(T) against ωB97M-V": {"on_each_member's_sign": {"agree": 4, "disagree": 0}, "on_each_pair's_order": {"agree": 4, "disagree": 1, "too_close_to_tell": 1}, "mean_difference": 0.315, "mean_absolute_difference_as_percent_of_the_mean_size": 16.6, "mean_absolute_difference_in_changes_between_members_as_percent_of_their_mean_size": 46.5}}}, {"quantity": "the threshold at 0 K of dissociative ionisation, in eV", "methods_and_checks": ["A threshold is the least energy that an electron has to bring for the parts at rest, with no barrier or resonance calculated, and a negative one means that the step gives out energy. Single points in PySCF, in a triple-zeta basis with diffuse functions (quadruple zeta for CCSD(T)), on ωB97X-D3(BJ) structures, with a shared spin–orbit shift and, unless the value is vertical, zero-point energy. A member may never have been made. Each ion has the lowest form that any start reached. Other isomers weren't searched for, and may lie lower. The check that follows covers only the members that are marked as within it. On 16 measured thresholds of dissociative ionisation (of halomethanes, three hydrides and three carbonyls), ωB97M-V is off by a mean of 0.25 eV (2.1%), which passes the limit of 3% that was set beforehand, as do its trends."], "members": [{"member": "e⁻ + CoCp(C2H4) → Co(C2H4)⁺ + Cp + 2 e⁻", "note": "ωB97M-V is 0.56 eV from CCSD(T) for this value, so the main value is unsure. In the reference determinant of CCSD(T), CoCp(C2H4) is a mixture of spins (⟨S²⟩ is 2.24, against 2.00 for a pure triplet), which makes CCSD(T) and B2GP-PLYP-D3(BJ) less sure. Its own record has more doubts.", "ωB97M-V": 9.96, "PBE0-D3(BJ)": 10.03, "r²SCAN-D4": 10.38, "B2GP-PLYP-D3(BJ)": 9.61, "CCSD(T)": 10.52}, {"member": "e⁻ + RhCp(C2H4) → Rh(C2H4)⁺ + Cp + 2 e⁻", "note": "ωB97M-V is 0.57 eV from CCSD(T) for this value, so the main value is unsure. CCSD(T) is unsure, since its triples move it by 0.85 eV for this value.", "ωB97M-V": 10.15, "PBE0-D3(BJ)": 10.23, "r²SCAN-D4": 10.44, "B2GP-PLYP-D3(BJ)": 10.69, "CCSD(T)": 10.72}, {"member": "e⁻ + IrCp(C2H4) → Ir(C2H4)⁺ + Cp + 2 e⁻", "note": "CCSD(T) is unsure, since its triples move it by 0.66 eV for this value.", "ωB97M-V": 11.29, "PBE0-D3(BJ)": 11.37, "r²SCAN-D4": 11.38, "B2GP-PLYP-D3(BJ)": 11.7, "CCSD(T)": 11.61}, {"member": "e⁻ + CuCp(C2H4) → Cu(C2H4)⁺ + Cp + 2 e⁻", "note": "ωB97M-V is 0.54 eV from CCSD(T) for this value, so the main value is unsure. CCSD(T) is unsure, since its triples move it by 0.61 eV for this value.", "ωB97M-V": 9.59, "PBE0-D3(BJ)": 9.67, "r²SCAN-D4": 10.08, "B2GP-PLYP-D3(BJ)": 9.9, "CCSD(T)": 10.13}], "agreement": {"margin": 0.05, "all methods": {"on_each_member's_sign": {"agree": 4, "disagree": 0}, "on_each_pair's_order": {"agree": 5, "disagree": 1}}, "PBE0-D3(BJ) against ωB97M-V": {"on_each_member's_sign": {"agree": 4, "disagree": 0}, "on_each_pair's_order": {"agree": 6, "disagree": 0}, "mean_difference": 0.0775, "mean_absolute_difference_as_percent_of_the_mean_size": 0.8, "mean_absolute_difference_in_changes_between_members_as_percent_of_their_mean_size": 0.6}, "r²SCAN-D4 against ωB97M-V": {"on_each_member's_sign": {"agree": 4, "disagree": 0}, "on_each_pair's_order": {"agree": 6, "disagree": 0}, "mean_difference": 0.323, "mean_absolute_difference_as_percent_of_the_mean_size": 3.1, "mean_absolute_difference_in_changes_between_members_as_percent_of_their_mean_size": 25.1}, "B2GP-PLYP-D3(BJ) against ωB97M-V": {"on_each_member's_sign": {"agree": 4, "disagree": 0}, "on_each_pair's_order": {"agree": 5, "disagree": 1}, "mean_difference": 0.227, "mean_absolute_difference_as_percent_of_the_mean_size": 3.9, "mean_absolute_difference_in_changes_between_members_as_percent_of_their_mean_size": 52.4}, "CCSD(T) against ωB97M-V": {"on_each_member's_sign": {"agree": 4, "disagree": 0}, "on_each_pair's_order": {"agree": 6, "disagree": 0}, "mean_difference": 0.498, "mean_absolute_difference_as_percent_of_the_mean_size": 4.9, "mean_absolute_difference_in_changes_between_members_as_percent_of_their_mean_size": 14.6}}}, {"quantity": "the threshold at 0 K of dissociative attachment, with the electron on what remains, in eV", "methods_and_checks": ["A threshold is the least energy that an electron has to bring for the parts at rest, with no barrier or resonance calculated, and a negative one means that the step gives out energy. Single points in PySCF, in a triple-zeta basis with diffuse functions (quadruple zeta for CCSD(T)), on ωB97X-D3(BJ) structures, with a shared spin–orbit shift and, unless the value is vertical, zero-point energy. A member may never have been made. Each ion has the lowest form that any start reached. Other isomers weren't searched for, and may lie lower. Thresholds of attachment aren't checked against measurements."], "members": [{"member": "e⁻ + CoCp(C2H4) → Co(C2H4)⁻ + Cp", "note": "The methods disagree on the spin of Co(C2H4)⁻: the singlet is lower in B2GP-PLYP-D3(BJ), by up to 0.16 eV. The relaxed Co(C2H4)⁻ is taken as the triplet in every method. In the reference determinant of CCSD(T), CoCp(C2H4) is a mixture of spins (⟨S²⟩ is 2.24, against 2.00 for a pure triplet), which makes CCSD(T) and B2GP-PLYP-D3(BJ) less sure. Its own record has more doubts.", "ωB97M-V": 3.59, "PBE0-D3(BJ)": 3.49, "r²SCAN-D4": 3.46, "B2GP-PLYP-D3(BJ)": 3.78, "CCSD(T)": 3.76}, {"member": "e⁻ + RhCp(C2H4) → Rh(C2H4)⁻ + Cp", "note": "In ωB97M-V, Rh(C2H4)⁻ is a mixture of spins (⟨S²⟩ is 0.53, against 0.00 for a pure singlet), and no energy is corrected for that.", "ωB97M-V": 2.83, "PBE0-D3(BJ)": 2.68, "r²SCAN-D4": 2.61, "B2GP-PLYP-D3(BJ)": 3.21, "CCSD(T)": 2.98}, {"member": "e⁻ + IrCp(C2H4) → Ir(C2H4)⁻ + Cp", "note": "The triplet of Ir(C2H4)⁻ lies too close to its singlet to be sure of its spin. In ωB97M-V, Ir(C2H4)⁻ is a mixture of spins (⟨S²⟩ is 0.20, against 0.00 for a pure singlet), and no energy is corrected for that.", "ωB97M-V": 3.36, "PBE0-D3(BJ)": 3.24, "r²SCAN-D4": 3.06, "B2GP-PLYP-D3(BJ)": 3.6, "CCSD(T)": 3.08}, {"member": "e⁻ + CuCp(C2H4) → Cu(C2H4)⁻ (as loosely held pieces) + Cp", "note": "Cu(C2H4)⁻ has 2 stretched or broken Cu–C bonds (4.22, 4.99 Å). Without the long bonds, its pieces are Cu (Hirshfeld charge -0.89) and C2H4 (Hirshfeld charge -0.11). So this value isn't comparable with an intact ion's. ωB97M-V is 0.40 eV from CCSD(T) for this value, so the main value is unsure.", "ωB97M-V": 2.8, "PBE0-D3(BJ)": 2.76, "r²SCAN-D4": 3.09, "B2GP-PLYP-D3(BJ)": 3.08, "CCSD(T)": 3.2}], "agreement": {"margin": 0.05, "all methods": {"on_each_member's_sign": {"agree": 4, "disagree": 0}, "on_each_pair's_order": {"agree": 4, "disagree": 2}}, "PBE0-D3(BJ) against ωB97M-V": {"on_each_member's_sign": {"agree": 4, "disagree": 0}, "on_each_pair's_order": {"agree": 5, "disagree": 0, "too_close_to_tell": 1}, "mean_difference": -0.102, "mean_absolute_difference_as_percent_of_the_mean_size": 3.3, "mean_absolute_difference_in_changes_between_members_as_percent_of_their_mean_size": 12.1}, "r²SCAN-D4 against ωB97M-V": {"on_each_member's_sign": {"agree": 4, "disagree": 0}, "on_each_pair's_order": {"agree": 4, "disagree": 0, "too_close_to_tell": 2}, "mean_difference": -0.09, "mean_absolute_difference_as_percent_of_the_mean_size": 7.5, "mean_absolute_difference_in_changes_between_members_as_percent_of_their_mean_size": 64.1}, "B2GP-PLYP-D3(BJ) against ωB97M-V": {"on_each_member's_sign": {"agree": 4, "disagree": 0}, "on_each_pair's_order": {"agree": 5, "disagree": 0, "too_close_to_tell": 1}, "mean_difference": 0.273, "mean_absolute_difference_as_percent_of_the_mean_size": 8.7, "mean_absolute_difference_in_changes_between_members_as_percent_of_their_mean_size": 21.0}, "CCSD(T) against ωB97M-V": {"on_each_member's_sign": {"agree": 4, "disagree": 0}, "on_each_pair's_order": {"agree": 4, "disagree": 1, "too_close_to_tell": 1}, "mean_difference": 0.11, "mean_absolute_difference_as_percent_of_the_mean_size": 7.9, "mean_absolute_difference_in_changes_between_members_as_percent_of_their_mean_size": 71.0}}}]}